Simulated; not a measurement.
{"formula": "H2O", "space_group": "Cmc2_1", "property": "electric field gradients and quadrupole couplings", "method": {"name": "r²SCAN+rVV10", "program": "dft", "known_error": "In our tests on 74 crystals, 83 quadrupole couplings of various elements lay typically 10% from the measured ones, and within 25% four times in five, though small ones can be far off."}, "notes": ["The gradients are for atoms at rest. Vzz is the tensor's principal value of largest size. A coupling is the size of eQVzz/h, for the isotope's tabulated quadrupole moment Q (Stone, IAEA, INDC(NDS)-0833, 2021). A site's number counts its element's sites in the structure's order.", "Our tests had no ²H. Where water or a CH₃, NH₃ or NH₄ group turns, a measured coupling is an average, and can be far smaller.", "The remaining notes are on the crystal's structure and ground state.", "In a crystal of molecules, the gap in r²SCAN+rVV10 was typically 35 to 45% narrower than by G₀W₀ in our tests."], "caution": "Some of these results are doubtful; see the notes after them.", "structure": {"cell": {"a": 4.372, "b": 7.642, "c": 7.105}, "sites": [["H", "4a", 0, 0.037, 0], ["H", "4a", 0, 0.1617, 0.179], ["H", "8b", 0.1812, 0.2354, 0.4629], ["O", "4a", 0, 0.1612, 0.0397], ["O", "4a", 0, 0.1706, 0.4169]], "relaxed_in": "r²SCAN+rVV10", "starting_structure": "a measured one, of the deuterated compound, from the Crystallography Open Database"}, "values": {"sites": {"H1": {"Vzz_1e21_V_per_m2": 3.01, "asymmetry": 0.1, "isotope": "2H", "quadrupole_coupling_size_MHz": 0.208, "highest_NQR_line_MHz": 0.161}, "H2": {"Vzz_1e21_V_per_m2": 3.0, "asymmetry": 0.1, "isotope": "2H", "quadrupole_coupling_size_MHz": 0.208, "highest_NQR_line_MHz": 0.161}, "H3": {"Vzz_1e21_V_per_m2": 3.01, "asymmetry": 0.11, "isotope": "2H", "quadrupole_coupling_size_MHz": 0.208, "highest_NQR_line_MHz": 0.161}, "O1": {"Vzz_1e21_V_per_m2": -10.9, "asymmetry": 0.92, "Vzz_axis": "along a", "isotope": "17O", "quadrupole_coupling_size_MHz": 6.76, "highest_NQR_line_MHz": 1.81}, "O2": {"Vzz_1e21_V_per_m2": -11.0, "asymmetry": 0.9, "Vzz_axis": "at 90° to the line to its nearest atom, an H", "isotope": "17O", "quadrupole_coupling_size_MHz": 6.81, "highest_NQR_line_MHz": 1.83}}}, "ground_state": {"method": "r²SCAN+rVV10", "program": "dft", "energy_above_hull_meV_per_atom": 0, "magnetic_order": "none"}, "notes_on_the_results": {"notes": ["By Löwdin's projections, O1's p orbital along the axis of Vzz holds 1.88 electrons, and the two across it 1.59 each on average; O2's p orbital along the axis of Vzz holds 1.89 electrons, and the two across it 1.59 each on average. These counts move charge from anions to cations, so they compare only between sites with like neighbours, and to about 0.03 electron. In our tests such counts followed large changes of a gradient, but not always those of about 10%.", "Where the asymmetry is near 1, Vzz's sign and axis say little.", "The remaining notes are on the crystal's structure and ground state.", "Its volume ends 8% smaller than in the measured structure from which it began. The calculation leaves out thermal and zero-point expansion."]}, "run_times": {"this_property": ["r²SCAN+rVV10 single point with electric field gradients (12 atoms, 400 k-points): 12 s on 4 vCPUs (AMD EPYC).", "r²SCAN+rVV10 single point (12 atoms, 400 k-points): 11 s on 4 vCPUs (AMD EPYC).", "Together these used 92 vCPU-seconds."]}}